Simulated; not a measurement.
{"formula": "Ca7NbSi2N9", "space_group": "P2_1/m", "property": "elastic stiffness", "method": {"name": "r²SCAN, from the stresses under strains of about 1% with the atoms relaxed, at 0 K", "program": "dft", "known_error": "In our tests of r²SCAN on semiconductors and insulators without moments, the bulk modulus was typically 6% from the measured one (167 crystals), and the shear modulus 4%, mostly too high (57)."}, "notes": ["The constants are the independent ones, in Voigt's notation, with x along a and y in the plane of a and b.", "The first three moduli are a polycrystal's, as Hill's means of Reuss's and Voigt's bounds, and they give the sound speeds and the Debye temperature. The hydrostatic bulk modulus is a single crystal's, in the limit of zero pressure. The minimum conductivity is Cahill's estimate of what vibrations alone would carry in the same solid fully disordered, at high temperature, and isn't the crystal's.", "An elastically stable crystal can still have unstable vibrations.", "The remaining notes are on the crystal's structure and ground state.", "The gap in r²SCAN is typically 20 to 30% too narrow, by our tests."], "values": {"bulk_modulus_GPa": 108, "shear_modulus_GPa": 66.6, "young_modulus_GPa": 166, "poisson_ratio": 0.24, "elastically_stable": true, "elastic_constants_GPa": {"C11": 192, "C12": 55.5, "C13": 82.7, "C22": 217, "C23": 47.0, "C33": 204, "C44": 55.5, "C55": 76.6, "C66": 68.4, "C15": -15.5, "C25": 8.2, "C35": -34.0, "C46": 5.7}, "density_g_per_cm3": 3.46, "hydrostatic_bulk_modulus_GPa": 107, "bulk_modulus_bounds_GPa": [107, 109], "shear_modulus_bounds_GPa": [64.5, 68.6], "universal_anisotropy_index": 0.34, "bulk_over_shear_modulus": 1.62, "young_moduli_along_x_y_z_GPa": [151, 194, 155], "linear_compressibilities_along_x_y_z_per_TPa": [3.08, 3.06, 3.23], "longitudinal_sound_speed_km_per_s": 7.54, "transverse_sound_speed_km_per_s": 4.39, "mean_sound_speed_km_per_s": 4.87, "debye_temperature_K": 601, "minimum_lattice_thermal_conductivity_W_per_m_K": 1.6}, "structure": {"cell": {"a": 6.022, "b": 9.885, "c": 8.964, "beta": 92}, "sites": [["Ca", "2e", 0.0902, 0.25, 0.1987], ["Ca", "4f", 0.0691, 0.5781, 0.1691], ["Ca", "4f", 0.2488, 0.078, 0.5049], ["Ca", "4f", 0.4321, 0.5558, 0.8336], ["Nb", "2e", 0.7204, 0.25, 0.438], ["Si", "2e", 0.324, 0.25, 0.938], ["Si", "2e", 0.5411, 0.25, 0.7223], ["N", "2e", 0.2467, 0.25, 0.7412], ["N", "2e", 0.4431, 0.25, 0.3332], ["N", "2e", 0.62, 0.25, 0.9158], ["N", "4f", 0.1155, 0.5986, 0.6575], ["N", "4f", 0.2327, 0.1007, 0.0181], ["N", "4f", 0.3664, 0.6098, 0.3695]], "relaxed_in": "r²SCAN", "starting_structure": "a calculated one from the Materials Project"}, "ground_state": {"method": "r²SCAN", "program": "dft", "energy_above_hull_meV_per_atom": 0, "magnetic_order": "none"}, "run_times": {"this_property": ["r²SCAN relaxation in a fixed cell for the elastic constants, 9 runs (38 atoms, 45 k-points): from 18 s (1 step) to 49 s (5 steps) on 16 vCPUs (AMD EPYC), summing to 5.7 min."]}}